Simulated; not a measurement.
{"formula": "MgAg2Zn", "space_group": "Fm-3m", "property": "Seebeck coefficient against doping and temperature", "of": {"carriers": "electrons"}, "method": {"name": "Boltzmann equation at a constant relaxation time, on HSE06's bands with spin–orbit coupling, as our own script fitted them to its levels and r²SCAN's", "program": "The DFT code and BoltzTraP2 26.3.1", "known_error": "In our tests on five undoped semimetals at 300 K, it had the wrong sign in two, and missed the measured coefficients by 8 to 79 μV/K, while it gave another, Fe₂VAl, a false gap of about 1 eV. In later tests with the DFT code on ScAs and WSi₂, whose bands overlap by over 1 eV, it had the right signs, and missed their small coefficients by up to 7 μV/K. Our only test on a doped crystal whose bands overlap by over 0.1 eV in r²SCAN was Cu₃SbSe₄, which is really a semiconductor, and there it missed measured coefficients by up to 370 μV/K."}, "notes": ["Each mass is that of one parabolic band with as many electrons and the same conductivity or Seebeck coefficient. Those are of the electrons alone, and count the undoped crystal's own among them. The Seebeck mass is null where no such band was found.", "While one sign of carrier conducts, the coefficient depends on how the relaxation time changes with energy, and not on its length. The second set of values has scattering in proportion to the density of states, which in doped crystals missed measurements by more, nearly always falling short, and sometimes had the wrong sign. Among undoped semimetals it had the measured sign in CoSi, NbP, NbAs, TaAs and ScAs, but on r²SCAN's bands not in Fe₂VAl.", "Doping only moves the Fermi level in the static crystal's bands, which is crude at 10²¹ per cm³. Phonon drag and polarons are left out, and whether the crystal can be so doped or so heated isn't calculated."], "caution": "Some of these results are doubtful; see the notes after them.", "structure": {"cell": {"a": 6.421}, "sites": [["Mg", "4a", 0, 0, 0], ["Ag", "8c", 0.25, 0.25, 0.25], ["Zn", "4b", 0.5, 0.5, 0.5]], "relaxed_in": "r²SCAN", "starting_structure": "a measured one from the Crystallography Open Database"}, "values": {"seebeck_coefficient_microvolt_per_K": null}, "ground_state": {"method": "r²SCAN", "program": "dft", "energy_above_hull_meV_per_atom": 4, "magnetic_order": "none"}, "notes_on_the_results": {"notes": ["The fit to HSE06's levels misses by more than our check allows. The interpolation misses further points by about 20 meV, which is more than our check allows. So the figures are only a guide, and aren't counted as this crystal's values.", "The bands are r²SCAN's, corrected by a fit to HSE06's own levels at 70 k-points. Near the edges the fit misses a point that is left out of it by about 121 meV, on average.", "The bands have an overlap of 6.45 eV, against an overlap of 5.91 eV in r²SCAN with spin–orbit coupling. A narrow gap or an overlap can change much with the method, and these results with it.", "Within 0.3 eV of their bottom, the conduction bands have minima at W (6 valleys). Valleys with a barrier of under 15 meV between them count as one.", "BoltzTraP2 interpolated the bands from 650 k-points that symmetry leaves distinct, and misses further points in and around the overlap by about 20 meV.", "If the real crystal has a gap, even HSE06 may leave it too narrow or closed, since the structure was relaxed without one, which can move the bonds that set it.", "The undoped crystal's own electrons and holes change the coefficient by 10 μV/K or more up to 10²¹ per cm³ at 300 K, up to 10²¹ at 600 K and up to 10²¹ at 900 K, and the second set's often at heavier doping and lower temperature too. Those values, of which some even have their sign reversed, hang on the overlap, and on giving electrons and holes the same relaxation time.", "The undoped values hang on the overlap, and the coefficient above all on the assumption that electrons and holes have the same relaxation time. At 300, 600 and 900 K the two sets disagree even in its sign, so the bands alone don't settle it.", "No doping that was calculated gives the coefficient the carriers' own sign, so they have no power factor."]}, "run_times": {"this_property": ["r²SCAN+SOC single point with band energies, 4 runs (4 atoms, 9×9×9 k-mesh): from 11 s (bands at 10 k-points) to 15 s (bands at 30 k-points) on 4 vCPUs (AMD EPYC), summing to 52 s.", "r²SCAN+SOC single point with band energies, 5 runs (4 atoms, 9×9×9 k-mesh): from 10 s (bands at 136 k-points) to 13 s (bands at 127 k-points) on 16 vCPUs (AMD EPYC), summing to 60 s.", "Gaussian-process model of a hybrid's correction to the bands, 5 runs: 2 to 3 s each on 4 vCPUs (AMD EPYC), summing to 13 s.", "HSE06+SOC single point with band energies, 4 runs (4 atoms, 5×5×5 k-mesh, light settings): from 85 s (bands at 8 k-points) to 4.0 min (bands at 20 k-points) on 16 vCPUs (AMD EPYC), summing to 12 min.", "BoltzTraP2, band interpolation and Boltzmann transport (4 atoms, 7 bands, 650 irreducible k-points): 37 s on 4 vCPUs (AMD EPYC).", "BoltzTraP2, band interpolation and search for valleys (4 atoms, 7 bands, 650 irreducible k-points): 32 s on 4 vCPUs (AMD EPYC).", "Together these used 3.6 vCPU-hours."]}}